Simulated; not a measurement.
{"reaction": "[Ti(OH)₄(H₂O)₂] + H₂NSO₃⁻ + H⁺ ⇌ [Ti(H₂NSO₃)(OH)₃(H₂O)₂] + H₂O", "what": "Exchange of hydroxide, oxide or water for H₂NSO₃⁻, and a proton, to give Ti(IV) with 1 × sulfamate, at a net charge of 0", "ligand": {"name": "sulfamate", "as_a_neutral_molecule": "H₃NSO₃", "SMILES_without_its_movable_protons,_and_with_its_donors_numbered": "[O-:1]S([NH2:4])(=[O:2])=[O:3]"}, "about": "An equilibrium in water at 25 °C and infinite dilution, of the sort that decides what wet etches, cleans and polishes dissolve and keep in solution. A complex here has one central atom, and is given in its lowest form found, with whatever number of bound waters that has. Ions and ligands are crossed to fill series, so many of these species would really precipitate, polymerise or react further, or form too slowly to be seen, and none of that is considered.", "series": ["Exchange of hydroxide, oxide or water for H₂NSO₃⁻, and a proton, to give M(IV) with 1 × sulfamate, at a net charge of 0", "Exchange of hydroxide, oxide or water for L, with a charge of −1, and a proton, to give Ti(IV) with 1 × L, at a net charge of 0", "Exchange of hydroxide, oxide or water for H₂NSO₃⁻, and a proton, to give Ti(IV) with n × sulfamate, at a net charge of 0", "Exchange of hydroxide, oxide or water for H₂NSO₃⁻, and a proton, to give Ti(IV) with 1 × sulfamate, at a net charge of q"], "method": {"solvent": "There are two models of the water, both inside a continuum. The fuller one gives each solute 12 explicit outer waters, beyond any that are bound to its centre. The other has no outer waters. The continuum has no hydrogen bonds, and hydrates small or highly charged ions too weakly, so without outer waters a reaction that neutralises charge is often too favourable by many powers of ten.", "structures": "The learned potential OrbMol-v2, with a cheap continuum and corrections from DFT, searched the number of bound waters, the donors, the protons' places, the shape and the conformation. The lowest forms were then relaxed in B3LYP-D4 by PySCF, in C-PCM water with SMD's radii, with def2-SVP on H to F, def2-TZVP on heavier atoms (less the main groups' f functions), and diffuse functions on N, chalcogens and halogens. They were ranked by their free energy in ωB97M-V, the main method, less 8 kJ/mol for each bound water, which is our estimate of its gain from outer waters. The lowest was given outer waters, as were any close second and any likely form with one or two more bound waters, which may last only among outer ones. The lowest of those was then taken, by that method and the potential's vibrations, or by DFT's own where those were in doubt. It's used in every method. The model with no outer waters uses the form from which that cluster was begun, which needn't be its own lowest. Except under its clusters, a species is described below as it is with no outer waters.", "outer_waters": "The learned potential searched about 250 arrangements of the outer waters on that form, and B3LYP-D4 relaxed the whole of the likeliest cluster in which the solute keeps its protons and ligands. Its vibrations are from one-sided differences of DFT's forces, less the potential's estimate of their anharmonic error. A solute X has the chemical potential of X(H₂O)₁₂, less that of (H₂O)₁₂ at a twelfth of the liquid's concentration. One minimum so stands for the liquid's many arrangements. Bound waters may come off as it relaxes, which leaves more than 12 outer ones, and those further ones are subtracted at water's own chemical potential. The solute's conformation isn't searched again among the waters, so it may keep an inner hydrogen bond that they would really open. A free ligand, or an ion with only water's ligands, usually has the mean of two or three independent searches. Any CCSD(T) value with outer waters is ωB97M-V's, plus what CCSD(T) changes in the reaction without them, in which each proton is for this counted as H₃O⁺ less H₂O. There is none if a species has another form among the waters.", "free_energies": "All methods share the terms for nuclear motion: a rigid rotor with B3LYP-D4's unscaled harmonic vibrations, from differences of its forces, with Grimme's free-rotor entropy for modes under about 100 cm⁻¹. Small imaginary wavenumbers, which waters' nearly free turns often give, count as real. The terms include the spin's multiplicity and the symmetry number, which for a complex and its clusters is that of its donors on the nearest ideal polyhedron, halved if it's chiral and its ligand isn't. A linear complex has the whole molecule's, if that is larger. Other forms, conformers and orbital degeneracy aren't counted. Solutes are at 1 mol/L, and water is the pure liquid.", "stand_ins": "So it searched again, with a closed-shell element standing in for the centre, for the outer waters of [Ti(OH)₄(H₂O)₂], and for the outer waters of [Ti(H₂NSO₃)(OH)₃(H₂O)₂]. DFT relaxed both results with the real element, and the second was taken if it was clearly lower or a new form.", "energies": "Final energies are single points by PySCF, in the def2-TZVPD basis with density fitting, in SMD's continuum of water at 25 °C, with SMD18's radii for Br and I and at least 2 Å for each metal. Elements past Kr have def2's scalar-relativistic core potentials, and there is no other relativity, no spin–orbit coupling and no counterpoise correction. The second continuum is C-PCM, with 1.2 times the van der Waals radii (1.32 Å for H, and at least 2.4 Å for metals) and no surface tensions. The values in a vacuum are on the same structures. There most ions with two or more negative charges don't bind their last electrons, which only the basis holds in. CCSD(T) is a composite estimate of its basis limit in a vacuum, with ωB97M-V's solvation energy added: Hartree–Fock in quadruple zeta, MP2's correlation extrapolated from triple and quadruple zeta (both by PySCF), and Psi4's DLPNO-CCSD(T) less its local MP2 in triple zeta, with its normal cut-offs, but for a tight one on pairs and looser ones on triples. The bases are jun-cc-pV(n+d)Z for H, B to F and Al to Cl, cc-pwCVnZ for the d block, and aug-cc-pwCVnZ less its highest diffuse shell for the heavier p block, with core potentials from Cu on. The d block's outer cores and the heavier p block's d shells are correlated, and other cores are frozen. On 14 small reactions of ours, the local approximation was 0.014 eV (0.6% of their mean size) from canonical CCSD(T) on average, and at most 0.04 eV (3%), and bound every complex a little too weakly. The local approximation can err more for a metal's oxo ions than for other species. On seven such reactions it was within 0.04 eV of canonical CCSD(T) for four, and off by 1.0, 2.2 and 2.3 powers of ten for the rest, the last being for HMnO₄'s pKa with no outer waters, which it puts at −2.0 against the canonical −4.3 (about 50% off).", "water": "With outer waters, a water molecule's chemical potential is the step from (H₂O)₁₂ to (H₂O)₁₃, by the means of about 16 searches of each. Without them, it's that of one molecule in the continuum, at 55.34 mol/L.", "protons": "With outer waters, the proton's chemical potential is calculated, as the step from (H₂O)₁₂ to H⁺(H₂O)₁₂. Without them it isn't calculated: its hydration free energy is −1112.5 kJ/mol, which Tissandier and colleagues derived from measurements (as given by Kelly, Cramer and Truhlar, J. Phys. Chem. B 111, 408).", "properties": "Charges, spins and Wiberg's bond orders are of ωB97M-V's orbitals in SMD, in intrinsic atomic orbitals that are built on the free atoms' Hartree–Fock orbitals. The frontier levels are that calculation's too, where the lowest empty one is often a diffuse state, and the dipole is about the centre of mass.", "tests": "Of 464 species that were searched again with twice the starts, 13 came out over 14 kJ/mol lower with outer waters, which is 2.5 powers of ten in a constant, and 13 as much higher. The largest fall was 25 kJ/mol. Of 925 searches of outer waters on ions that had several, 1 ended over 25 kJ/mol above their middle one, or the lower of two. Such a stray is left out, but wouldn't be noticed in a complex with a ligand, which nearly always has only one. In 189 reactions with no outer waters, ωB97M-V/def2-QZVPPD was 2.9 kJ/mol from the main method on average (4.2% of their free energies' mean size). In 189 reactions with no outer waters, ωB97M-V by Psi4 was 0.9 kJ/mol from the main method on average (1.3% of their free energies' mean size).", "runs": "The runs below include those on rival forms, whose warnings needn't apply to the forms that are used."}, "results": [{"model": "with 12 outer waters", "equation": "[Ti(OH)₄(H₂O)₂] + H₂NSO₃⁻ + H⁺ ⇌ [Ti(H₂NSO₃)(OH)₃(H₂O)₂] + H₂O", "known_error": "We found too few measured constants of this sort to check it. As a rough guide, this is the check of our binding constants. Against 553 binding constants that were measured, or follow from measured constants, ωB97M-V's values with 12 outer waters were 2.5 powers of ten off on average (50% of their mean size), with a mean error of +1.8.", "scatter": "Independent searches of one solute's outer waters scatter by about 6 kJ/mol, which here is a standard deviation of about 1.4 in the value.", "log₁₀ K of exchange": {"ωB97M-V": 6.9, "PBE0-D3(BJ)": 6.9, "r²SCAN-D4": 5.3, "CCSD(T)": 8.0}, "agreement": "The 4 methods agree in sign, and span 2.7, or 39% of ωB97M-V's value. They share the structures and the model of the water, whose errors aren't in that spread."}, {"model": "with no outer waters", "equation": "[Ti(OH)₄(H₂O)₂] + H₂NSO₃⁻ + H⁺ ⇌ [Ti(H₂NSO₃)(OH)₃(H₂O)₂] + H₂O", "known_error": "We found too few measured constants of this sort to check it. As a rough guide, this is the check of our binding constants. Against 553 binding constants that were measured, or follow from measured constants, ωB97M-V's values with no outer waters were 9.3 powers of ten off on average (185% of their mean size), with a mean error of +9.3.", "log₁₀ K of exchange": {"ωB97M-V": 1.6, "PBE0-D3(BJ)": 5.3, "r²SCAN-D4": 3.6, "LC-ωPBE-D3(BJ)": 5.3, "CCSD(T)": 4.3}, "agreement": "The 5 methods agree in sign, and span 3.7, or 231% of ωB97M-V's value. They share the structures and the model of the water, whose errors aren't in that spread.", "in_another_continuum": {"ωB97M-V in C-PCM": 2.5}}], "free_energy's_parts_kJ_per_mol": {"ωB97M-V energy in a vacuum": -1421.5, "ωB97M-V SMD solvation": 217.7, "the protons' cited hydration": 1112.5, "B3LYP-D4 nuclear motion, with spin and symmetry": 82.1, "total with no outer waters": -9.2, "ωB97M-V change to the model with outer waters": -30.4, "total with 12 outer waters": -39.6}, "species": [{"species": "[Ti(OH)₄(H₂O)₂]", "spin": "singlet", "coordination_number": 6, "shape": "distorted octahedral", "opposite_each_other": ["H₂O and OH", "H₂O and OH", "OH and OH"], "bonds_to_the_centre": [{"donor": "OH", "B3LYP-D4_lengths_Å": [1.843, 1.851, 1.873, 1.9], "ωB97M-V_bond_orders": [0.96, 0.92, 0.86, 0.77]}, {"donor": "H₂O", "B3LYP-D4_lengths_Å": [2.32, 2.424], "ωB97M-V_bond_orders": [0.22, 0.17]}], "ωB97M-V_charges_e": {"Ti": 1.49, "OH, on average": -0.43, "H₂O, on average": 0.12}, "most_positive_proton": {"on": "O", "ωB97M-V_charge_e": 0.427, "B3LYP-D4_bond_length_Å": 0.97}, "ωB97M-V_levels_eV": {"highest filled": -10.737, "lowest empty": 0.595}, "ωB97M-V_dipole_D": 10.85, "ωB97M-V_SMD_solvation_energy_kJ_per_mol": -156.3, "CCSD_T1_diagnostic": 0.0224, "B3LYP-D4_zero_point_energy_kJ_per_mol": 260.5, "symmetry_number": 2, "searched": {"relaxations by the learned potential": 264, "constitutions ranked by DFT": 17, "forms that DFT began to relax": 7}, "other_forms": [{"form": "[Ti(OH)₄]", "spin": "singlet", "shape": "tetrahedral", "donors": {"OH": 4}, "free_energy_above_it_with_no_outer_waters_kJ_per_mol": {"ωB97M-V": -23.2, "PBE0-D3(BJ)": -31.7, "r²SCAN-D4": -17.3, "LC-ωPBE-D3(BJ)": -33.4}}, {"form": "[Ti(OH)₄(H₂O)]", "spin": "singlet", "shape": "trigonal bipyramidal", "donors": {"OH": 4, "H₂O": 1}, "free_energy_above_it_with_no_outer_waters_kJ_per_mol": {"ωB97M-V": -15.1, "PBE0-D3(BJ)": -18.9, "r²SCAN-D4": -11.7, "LC-ωPBE-D3(BJ)": -19.8}}], "forms_compared_with_outer_waters": {"about": "Each is from its own search, and as DFT left it. Their free energies are by ωB97M-V and the learned potential's vibrations, and are unsure by about 10 kJ/mol. ", "forms": [{"form": "[Ti(OH)₄(H₂O)₂]", "spin": "singlet", "shape": "octahedral", "donors": {"OH": 4, "H₂O": 2}, "free_energy_kJ_per_mol": 0}, {"form": "[Ti(OH)₄(H₂O)]", "spin": "singlet", "shape": "trigonal bipyramidal", "donors": {"OH": 4, "H₂O": 1}, "free_energy_kJ_per_mol": 0}, {"form": "[Ti(OH)₄]", "spin": "singlet", "shape": "tetrahedral", "donors": {"OH": 4}, "free_energy_kJ_per_mol": 4}]}, "its_clusters_with_outer_waters": [{"hydrogen_bonds_given_to_the_outer_waters": 8, "hydrogen_bonds_taken_from_them": 6, "ωB97M-V_charge_on_them_e": 0.03, "B3LYP-D4_bonds_to_the_centre_Å": {"OH": [1.845, 1.846, 1.859, 1.969], "H₂O": [2.232, 2.536]}, "ωB97M-V_chemical_potential_less_that_with_no_outer_waters_kJ_per_mol": 7.1}, {"hydrogen_bonds_given_to_the_outer_waters": 6, "hydrogen_bonds_taken_from_them": 6, "ωB97M-V_charge_on_them_e": 0.01, "B3LYP-D4_bonds_to_the_centre_Å": {"OH": [1.823, 1.834, 1.872, 1.958], "H₂O": [2.372, 2.415]}, "ωB97M-V_chemical_potential_less_that_with_no_outer_waters_kJ_per_mol": -1.8}]}, {"species": "H₂NSO₃⁻", "spin": "singlet", "most_positive_proton": {"on": "N", "ωB97M-V_charge_e": 0.327, "B3LYP-D4_bond_length_Å": 1.023}, "ωB97M-V_most_negative_donor's_charge_e": -1.08, "ωB97M-V_levels_eV": {"highest filled": -9.889, "lowest empty": 1.047}, "ωB97M-V_dipole_D": 5.49, "ωB97M-V_SMD_solvation_energy_kJ_per_mol": -295.9, "CCSD_T1_diagnostic": 0.0154, "B3LYP-D4_zero_point_energy_kJ_per_mol": 103.3, "symmetry_number": 1, "searched": {"relaxations by the learned potential": 176, "constitutions ranked by DFT": 1, "forms that DFT began to relax": 1}, "its_clusters_with_outer_waters": [{"hydrogen_bonds_given_to_the_outer_waters": 2, "hydrogen_bonds_taken_from_them": 6, "ωB97M-V_charge_on_them_e": -0.24, "ωB97M-V_chemical_potential_less_that_with_no_outer_waters_kJ_per_mol": 7.6}, {"hydrogen_bonds_given_to_the_outer_waters": 2, "hydrogen_bonds_taken_from_them": 6, "ωB97M-V_charge_on_them_e": -0.25, "ωB97M-V_chemical_potential_less_that_with_no_outer_waters_kJ_per_mol": 9.0}, {"hydrogen_bonds_given_to_the_outer_waters": 2, "hydrogen_bonds_taken_from_them": 7, "ωB97M-V_charge_on_them_e": -0.27, "ωB97M-V_chemical_potential_less_that_with_no_outer_waters_kJ_per_mol": 6.2}]}, {"species": "[Ti(H₂NSO₃)(OH)₃(H₂O)₂]", "spin": "singlet", "coordination_number": 6, "shape": "distorted octahedral", "opposite_each_other": ["H₂O and OH", "H₂O and OH", "OH and amide N of H₂NSO₃"], "bonds_to_the_centre": [{"donor": "amide N of H₂NSO₃", "B3LYP-D4_lengths_Å": [2.539], "ωB97M-V_bond_orders": [0.19]}, {"donor": "OH", "B3LYP-D4_lengths_Å": [1.802, 1.812, 1.824], "ωB97M-V_bond_orders": [1.09, 1.04, 1.0]}, {"donor": "H₂O", "B3LYP-D4_lengths_Å": [2.197, 2.199], "ωB97M-V_bond_orders": [0.29, 0.28]}], "ωB97M-V_charges_e": {"Ti": 1.49, "H₂NSO₃": -0.74, "OH, on average": -0.34, "H₂O, on average": 0.14}, "most_positive_proton": {"on": "O", "ωB97M-V_charge_e": 0.441, "B3LYP-D4_bond_length_Å": 0.971}, "ωB97M-V_levels_eV": {"highest filled": -10.546, "lowest empty": 0.367}, "ωB97M-V_dipole_D": 18.12, "ωB97M-V_SMD_solvation_energy_kJ_per_mol": -203.7, "CCSD_T1_diagnostic": 0.0215, "B3LYP-D4_zero_point_energy_kJ_per_mol": 344.9, "symmetry_number": 1, "searched": {"relaxations by the learned potential": 220, "constitutions ranked by DFT": 32, "forms that DFT began to relax": 9}, "other_forms": [{"form": "[Ti(H₂NSO₃)(OH)₃(H₂O)₂]", "spin": "singlet", "shape": "octahedral", "donors": {"sulfuryl O of H₂NSO₃": 1, "H₂O": 2, "OH": 3}, "free_energy_above_it_with_no_outer_waters_kJ_per_mol": {"ωB97M-V": -10.7, "PBE0-D3(BJ)": -8.2, "r²SCAN-D4": -9.9, "LC-ωPBE-D3(BJ)": -8.9}}, {"form": "[Ti(H₂NSO₃)(OH)₃(H₂O)]", "spin": "singlet", "shape": "octahedral", "donors": {"amide N of H₂NSO₃": 1, "sulfuryl O of H₂NSO₃": 1, "OH": 3, "H₂O": 1}, "free_energy_above_it_with_no_outer_waters_kJ_per_mol": {"ωB97M-V": -9.4, "PBE0-D3(BJ)": -7.5, "r²SCAN-D4": -6.1, "LC-ωPBE-D3(BJ)": -12.0}}], "B3LYP-D4_harmonic_wavenumbers_cm⁻¹": "42 93 98 111 141 142 161 171 189 192 217 227 237 248 266 279 311 335 356 372 402 407 506 518 528 552 568 574 581 626 644 678 703 752 761 823 871 984 1031 1104 1191 1210 1554 1583 1607 3319 3454 3490 3538 3743 3780 3784 3789 3824", "B3LYP-D4_atoms_Å": "Ti 0.000 0.000 0.000; O 1.939 -3.948 2.287; S 1.700 -2.529 2.097; N 0.626 -2.328 0.795; O 2.882 -1.782 1.673; O 0.977 -1.907 3.211; H 1.034 -2.750 -0.047; H -0.252 -2.819 0.994; O -0.665 1.670 -0.231; O 1.757 0.315 0.244; O -0.410 0.132 2.154; O -0.039 -0.737 -1.668; O -1.944 -0.986 0.286; H -1.444 1.893 -0.767; H 2.371 -0.299 0.709; H 0.068 -0.544 2.700; H -0.171 0.998 2.522; H -0.841 -0.949 -2.171; H -2.533 -1.064 -0.482; H -2.485 -0.654 1.021", "forms_compared_with_outer_waters": {"about": "Each is from its own search, and as DFT left it. Their free energies are by ωB97M-V and the learned potential's vibrations, and are unsure by about 10 kJ/mol. ", "forms": [{"form": "[Ti(H₂NSO₃)(OH)₃(H₂O)₂]", "spin": "singlet", "shape": "octahedral", "donors": {"amide N of H₂NSO₃": 1, "OH": 3, "H₂O": 2}, "free_energy_kJ_per_mol": 0}, {"form": "[Ti(H₂NSO₃)(OH)₃(H₂O)₂]", "spin": "singlet", "shape": "octahedral", "donors": {"sulfuryl O of H₂NSO₃": 1, "H₂O": 2, "OH": 3}, "free_energy_kJ_per_mol": 5}]}, "its_clusters_with_outer_waters": [{"hydrogen_bonds_given_to_the_outer_waters": 6, "hydrogen_bonds_taken_from_them": 4, "ωB97M-V_charge_on_them_e": 0.19, "B3LYP-D4_bonds_to_the_centre_Å": {"amide N of H₂NSO₃": [2.375], "OH": [1.797, 1.828, 1.879], "H₂O": [2.123, 2.153]}, "ωB97M-V_chemical_potential_less_that_with_no_outer_waters_kJ_per_mol": -22.1}], "the_first_cluster's_B3LYP-D4_atoms_Å": "Ti 0.000 0.000 0.000; O 2.056 -2.911 3.233; S 1.913 -1.636 2.552; N 0.633 -1.784 1.434; O 3.055 -1.288 1.708; O 1.475 -0.549 3.429; H 0.870 -2.547 0.773; H -0.216 -2.064 1.936; O -0.728 1.479 -0.715; O 1.787 0.371 -0.091; O -0.254 0.890 1.911; O -0.112 -1.234 -1.412; O -1.913 -0.789 0.594; H -1.653 1.833 -0.582; H 2.458 -0.153 0.401; H 0.365 0.575 2.608; H -0.218 1.887 1.875; H -1.017 -1.464 -1.721; H -2.438 -1.083 -0.192; H -2.484 -0.156 1.104; O -1.562 4.622 -0.355; H -2.246 3.927 -0.448; H -1.061 4.580 -1.202; O -3.240 2.361 -0.552; H -3.523 1.872 -1.357; H -3.539 1.849 0.234; O -0.165 4.431 -2.785; H -0.483 5.060 -3.450; H -0.370 3.541 -3.154; O -3.522 1.011 1.822; H -3.116 1.681 2.433; H -4.336 0.711 2.252; O -2.857 -1.460 -1.834; H -3.161 -0.648 -2.312; H -3.437 -2.185 -2.109; O -3.429 0.955 -2.954; H -2.549 1.261 -3.289; H -4.057 1.080 -3.681; O -0.852 1.792 -3.406; H -0.743 1.663 -2.432; H -0.247 1.109 -3.778; O 0.910 -0.322 -3.830; H 0.710 -1.005 -4.487; H 0.607 -0.700 -2.970; O 2.401 2.972 0.774; H 2.201 2.078 0.414; H 2.669 3.499 0.006; O -0.106 3.567 1.742; H -0.603 3.938 0.969; H 0.830 3.493 1.432; O 1.335 -3.493 -0.865; H 0.796 -2.748 -1.225; H 0.805 -4.288 -1.025; O -2.339 2.904 3.401; H -1.542 3.228 2.933; H -2.894 3.689 3.525"}], "run_times": ["a search by a learned potential (OrbMol-v2, with a cheap continuum), with single points by B3LYP-D4 in C-PCM water in PySCF, 3 runs (3 to 18 atoms): 18 to 147 s each on 8 vCPUs (AMD EPYC).", "relaxation of the likeliest forms by B3LYP-D4 in C-PCM water, in PySCF, 3 runs (15 to 20 atoms): 50 to 964 s each on 8 vCPUs (AMD EPYC, Intel Xeon).", "a search by a learned potential (OrbMol-v2, with a cheap continuum), with single points and forces by B3LYP-D4 in C-PCM water in PySCF (18 atoms): 146 s on 8 vCPUs (Intel Xeon).", "relaxation of the likeliest forms by B3LYP-D4 in C-PCM water, in PySCF, 2 runs (3 to 7 atoms): 17 to 68 s each on 4 vCPUs (AMD EPYC).", "vibrations by B3LYP-D4 in C-PCM water, in PySCF, 4 runs (3 to 12 atoms): 5 to 366 s each on 4 vCPUs (AMD EPYC).", "def2-TZVPD single points in PySCF, in four functionals in SMD water, and in ωB97M-V also in C-PCM and a vacuum, 10 runs (3 to 20 atoms): 11 to 776 s each on 4 vCPUs (AMD EPYC).", "vibrations by B3LYP-D4 in C-PCM water, in PySCF, 4 runs (15 to 20 atoms): 216 to 590 s each on 16 vCPUs (AMD EPYC).", "a search for forms with more bound waters by a learned potential (OrbMol-v2, with a cheap continuum), with single points by B3LYP-D4 in C-PCM water in PySCF, 2 runs (18 to 23 atoms): 66 to 78 s each on 8 vCPUs (AMD EPYC, Intel Xeon).", "a search of outer waters by a learned potential (OrbMol-v2, with a cheap continuum), 13 runs (43 to 56 atoms): 357 to 977 s each on 32 vCPUs (AMD EPYC, Intel Xeon).", "relaxation with outer waters by B3LYP-D4 in C-PCM water, in PySCF, 23 runs (43 to 56 atoms): 397 to 1,453 s each on 16 vCPUs (AMD EPYC, Intel Xeon).", "a search of outer waters by a learned potential (OrbMol-v2, with a cheap continuum), with a closed-shell stand-in for the centre, 10 runs (45 to 56 atoms): 612 to 1,769 s each on 32 vCPUs (AMD EPYC, Intel Xeon).", "def2-TZVPD single points in PySCF, in three functionals in SMD water, 11 runs (43 to 51 atoms): 456 to 1,201 s each on 16 vCPUs (AMD EPYC).", "vibrations with outer waters by B3LYP-D4 in C-PCM water, in PySCF, 10 runs (43 to 56 atoms): 1,324 to 2,510 s each on 32 vCPUs (AMD EPYC, Intel Xeon).", "a search by a learned potential (OrbMol-v2, with a cheap continuum), with single points and forces by B3LYP-D4 in C-PCM water in PySCF (23 atoms): 442 s on 16 vCPUs (AMD EPYC).", "def2-TZVPD single points in PySCF, in three functionals in SMD water, 2 runs (56 atoms): 985 to 1,084 s each on 32 vCPUs (AMD EPYC)."]}